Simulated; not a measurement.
{"series": "Ions by the loss of O from Nb(O)X3, in the gas", "what_changes": "the ligand X", "about": "These values are gathered from the members' own records, and the series may have further members that aren't given here. A pair of members is compared in the methods that have both. The methods disagree on it if two put it in opposite orders, each by more than any stated margin, and it's otherwise too close to tell if one is within that margin. Signs are counted likewise. A percentage is null where the mean size is within the margin. Agreement between methods doesn't show that they're right.", "quantities": [{"quantity": "the threshold at 0 K of dissociative attachment, with the electron on what is lost, in eV", "methods_and_checks": ["A threshold is the least energy that an electron has to bring for the parts at rest, with no barrier or resonance calculated, and a negative one means that the step gives out energy. Single points in PySCF, in a triple-zeta basis with diffuse functions (quadruple zeta for CCSD(T)), on ωB97X-D3(BJ) structures, with a shared spin–orbit shift and, unless the value is vertical, zero-point energy. A member may never have been made. Each ion has the lowest form that any start reached. Other isomers weren't searched for, and may lie lower. Thresholds of attachment aren't checked against measurements."], "members": [{"member": "e⁻ + Nb(O)H3 → NbH3 + O⁻ (X = H)", "note": "ωB97M-V is 0.49 eV from CCSD(T) for this value, so the main value is unsure. NbH3 keeps 1 imaginary mode, of up to 93i cm⁻¹, which pushing the atoms that way didn't remove.", "ωB97M-V": 6.3, "PBE0-D3(BJ)": 6.34, "r²SCAN-D4": 6.55, "B2GP-PLYP-D3(BJ)": 6.82, "CCSD(T)": 6.79}, {"member": "e⁻ + Nb(O)Me3 → NbMe3 + O⁻ (X = Me)", "note": "ωB97M-V is 0.37 eV from CCSD(T) for this value, so the main value is unsure.", "ωB97M-V": 6.49, "PBE0-D3(BJ)": 6.48, "r²SCAN-D4": 6.67, "B2GP-PLYP-D3(BJ)": 6.92, "CCSD(T)": 6.85}, {"member": "e⁻ + Nb(O)Et3 → NbEt3 + O⁻ (X = Et)", "note": "NbEt3 has 2 further Nb–C contacts at a bonding distance (2.51 Å) and 2 further Nb–H contacts at a bonding distance (2.07 Å).", "ωB97M-V": 6.24, "PBE0-D3(BJ)": 6.25, "r²SCAN-D4": 6.44, "B2GP-PLYP-D3(BJ)": 6.74}, {"member": "e⁻ + NbOF3 → NbF3 + O⁻ (X = F)", "note": "ωB97M-V is 0.38 eV from CCSD(T) for this value, so the main value is unsure. The singlet of NbF3 lies too close to its triplet to be sure of its spin.", "ωB97M-V": 6.12, "PBE0-D3(BJ)": 6.19, "r²SCAN-D4": 6.43, "B2GP-PLYP-D3(BJ)": 6.55, "CCSD(T)": 6.49}, {"member": "e⁻ + NbOCl3 → NbCl3 + O⁻ (X = Cl)", "note": "ωB97M-V is 0.44 eV from CCSD(T) for this value, so the main value is unsure.", "ωB97M-V": 5.83, "PBE0-D3(BJ)": 5.92, "r²SCAN-D4": 6.18, "B2GP-PLYP-D3(BJ)": 6.38, "CCSD(T)": 6.27}, {"member": "e⁻ + NbOBr3 → NbBr3 + O⁻ (X = Br)", "note": "ωB97M-V is 0.45 eV from CCSD(T) for this value, so the main value is unsure.", "ωB97M-V": 5.8, "PBE0-D3(BJ)": 5.9, "r²SCAN-D4": 6.16, "B2GP-PLYP-D3(BJ)": 6.41, "CCSD(T)": 6.25}, {"member": "e⁻ + NbO(NH2)3 → Nb(NH2)3 + O⁻ (X = NH2, amido)", "note": "NbO(NH2)3 keeps 1 imaginary mode, of up to 79i cm⁻¹, which pushing the atoms that way didn't remove.", "ωB97M-V": 6.35, "PBE0-D3(BJ)": 6.35, "r²SCAN-D4": 6.55, "B2GP-PLYP-D3(BJ)": 6.76, "CCSD(T)": 6.68}, {"member": "e⁻ + NbO(OH)3 → Nb(OH)3 + O⁻ (X = OH, hydroxo)", "note": "The methods disagree on the spin of Nb(OH)3: the triplet is lower in PBE0-D3(BJ) and r²SCAN-D4, by up to 0.15 eV. The relaxed Nb(OH)3 is taken as the singlet in every method.", "ωB97M-V": 6.18, "PBE0-D3(BJ)": 6.49, "r²SCAN-D4": 6.77, "B2GP-PLYP-D3(BJ)": 6.64, "CCSD(T)": 6.52}, {"member": "e⁻ + NbO(OMe)3 → Nb(OMe)3 + O⁻ (X = OMe, methoxo)", "ωB97M-V": 6.03, "PBE0-D3(BJ)": 6.28, "r²SCAN-D4": 6.53, "B2GP-PLYP-D3(BJ)": 6.46}], "agreement": {"margin": 0.05, "all methods": {"on_each_member's_sign": {"agree": 9, "disagree": 0}, "on_each_pair's_order": {"agree": 22, "disagree": 6, "too_close_to_tell": 8}}, "PBE0-D3(BJ) against ωB97M-V": {"on_each_member's_sign": {"agree": 9, "disagree": 0}, "on_each_pair's_order": {"agree": 28, "disagree": 4, "too_close_to_tell": 4}, "mean_difference": 0.0956, "mean_absolute_difference_as_percent_of_the_mean_size": 1.6, "mean_absolute_difference_in_changes_between_members_as_percent_of_their_mean_size": 45.4}, "r²SCAN-D4 against ωB97M-V": {"on_each_member's_sign": {"agree": 9, "disagree": 0}, "on_each_pair's_order": {"agree": 25, "disagree": 6, "too_close_to_tell": 5}, "mean_difference": 0.327, "mean_absolute_difference_as_percent_of_the_mean_size": 5.3, "mean_absolute_difference_in_changes_between_members_as_percent_of_their_mean_size": 59.4}, "B2GP-PLYP-D3(BJ) against ωB97M-V": {"on_each_member's_sign": {"agree": 9, "disagree": 0}, "on_each_pair's_order": {"agree": 32, "disagree": 0, "too_close_to_tell": 4}, "mean_difference": 0.482, "mean_absolute_difference_as_percent_of_the_mean_size": 7.8, "mean_absolute_difference_in_changes_between_members_as_percent_of_their_mean_size": 28.3}, "CCSD(T) against ωB97M-V": {"on_each_member's_sign": {"agree": 7, "disagree": 0}, "on_each_pair's_order": {"agree": 18, "disagree": 0, "too_close_to_tell": 3}, "mean_difference": 0.397, "mean_absolute_difference_as_percent_of_the_mean_size": 6.5, "mean_absolute_difference_in_changes_between_members_as_percent_of_their_mean_size": 23.7}}}, {"quantity": "the threshold at 0 K of dissociative ionisation, in eV", "methods_and_checks": ["A threshold is the least energy that an electron has to bring for the parts at rest, with no barrier or resonance calculated, and a negative one means that the step gives out energy. Single points in PySCF, in a triple-zeta basis with diffuse functions (quadruple zeta for CCSD(T)), on ωB97X-D3(BJ) structures, with a shared spin–orbit shift and, unless the value is vertical, zero-point energy. A member may never have been made. Each ion has the lowest form that any start reached. Other isomers weren't searched for, and may lie lower. The check that follows covers only the members that are marked as within it. On 16 measured thresholds of dissociative ionisation (of halomethanes, three hydrides and three carbonyls), ωB97M-V is off by a mean of 0.25 eV (2.1%), which passes the limit of 3% that was set beforehand, as do its trends."], "members": [{"member": "e⁻ + Nb(O)H3 → NbH3⁺ + O + 2 e⁻ (X = H)", "note": "ωB97M-V is 0.40 eV from CCSD(T) for this value, so the main value is unsure. CCSD(T) is unsure, since its triples move it by 0.69 eV for this value.", "ωB97M-V": 15.78, "PBE0-D3(BJ)": 15.77, "r²SCAN-D4": 16.16, "B2GP-PLYP-D3(BJ)": 16.2, "CCSD(T)": 16.17}, {"member": "e⁻ + Nb(O)Me3 → NbMe3⁺ + O + 2 e⁻ (X = Me)", "ωB97M-V": 14.36, "PBE0-D3(BJ)": 14.21, "r²SCAN-D4": 14.44, "B2GP-PLYP-D3(BJ)": 14.62, "CCSD(T)": 14.69}, {"member": "e⁻ + Nb(O)Et3 → NbEt3⁺ + O + 2 e⁻ (X = Et)", "ωB97M-V": 13.19, "PBE0-D3(BJ)": 13.02, "r²SCAN-D4": 13.29, "B2GP-PLYP-D3(BJ)": 13.47}, {"member": "e⁻ + NbOF3 → NbF3⁺ + O + 2 e⁻ (X = F)", "ωB97M-V": 15.92, "PBE0-D3(BJ)": 15.89, "r²SCAN-D4": 16.11, "B2GP-PLYP-D3(BJ)": 16.22, "CCSD(T)": 16.21}, {"member": "e⁻ + NbOCl3 → NbCl3⁺ + O + 2 e⁻ (X = Cl)", "ωB97M-V": 15.4, "PBE0-D3(BJ)": 15.3, "r²SCAN-D4": 15.53, "B2GP-PLYP-D3(BJ)": 15.66, "CCSD(T)": 15.64}, {"member": "e⁻ + NbOBr3 → NbBr3⁺ + O + 2 e⁻ (X = Br)", "ωB97M-V": 15.18, "PBE0-D3(BJ)": 15.02, "r²SCAN-D4": 15.26, "B2GP-PLYP-D3(BJ)": 15.37, "CCSD(T)": 15.36}, {"member": "e⁻ + NbO(NH2)3 → Nb(NH2)3⁺ + O + 2 e⁻ (X = NH2, amido)", "note": "NbO(NH2)3 keeps 1 imaginary mode, of up to 79i cm⁻¹, which pushing the atoms that way didn't remove.", "ωB97M-V": 13.6, "PBE0-D3(BJ)": 13.45, "r²SCAN-D4": 13.67, "B2GP-PLYP-D3(BJ)": 13.82, "CCSD(T)": 13.82}, {"member": "e⁻ + NbO(OH)3 → Nb(OH)3⁺ + O + 2 e⁻ (X = OH, hydroxo)", "ωB97M-V": 14.02, "PBE0-D3(BJ)": 13.98, "r²SCAN-D4": 14.26, "B2GP-PLYP-D3(BJ)": 14.25, "CCSD(T)": 14.27}, {"member": "e⁻ + NbO(OMe)3 → Nb(OMe)3⁺ + O + 2 e⁻ (X = OMe, methoxo)", "ωB97M-V": 13.3, "PBE0-D3(BJ)": 13.2, "r²SCAN-D4": 13.43, "B2GP-PLYP-D3(BJ)": 13.43}], "agreement": {"margin": 0.05, "all methods": {"on_each_member's_sign": {"agree": 9, "disagree": 0}, "on_each_pair's_order": {"agree": 34, "disagree": 0, "too_close_to_tell": 2}}, "PBE0-D3(BJ) against ωB97M-V": {"on_each_member's_sign": {"agree": 9, "disagree": 0}, "on_each_pair's_order": {"agree": 36, "disagree": 0}, "mean_difference": -0.101, "mean_absolute_difference_as_percent_of_the_mean_size": 0.7, "mean_absolute_difference_in_changes_between_members_as_percent_of_their_mean_size": 5.6}, "r²SCAN-D4 against ωB97M-V": {"on_each_member's_sign": {"agree": 9, "disagree": 0}, "on_each_pair's_order": {"agree": 35, "disagree": 0, "too_close_to_tell": 1}, "mean_difference": 0.156, "mean_absolute_difference_as_percent_of_the_mean_size": 1.1, "mean_absolute_difference_in_changes_between_members_as_percent_of_their_mean_size": 8.5}, "B2GP-PLYP-D3(BJ) against ωB97M-V": {"on_each_member's_sign": {"agree": 9, "disagree": 0}, "on_each_pair's_order": {"agree": 34, "disagree": 0, "too_close_to_tell": 2}, "mean_difference": 0.254, "mean_absolute_difference_as_percent_of_the_mean_size": 1.8, "mean_absolute_difference_in_changes_between_members_as_percent_of_their_mean_size": 7.1}, "CCSD(T) against ωB97M-V": {"on_each_member's_sign": {"agree": 7, "disagree": 0}, "on_each_pair's_order": {"agree": 20, "disagree": 0, "too_close_to_tell": 1}, "mean_difference": 0.271, "mean_absolute_difference_as_percent_of_the_mean_size": 1.8, "mean_absolute_difference_in_changes_between_members_as_percent_of_their_mean_size": 7.8}}}, {"quantity": "the threshold at 0 K of dissociative attachment, with the electron on what remains, in eV", "methods_and_checks": ["A threshold is the least energy that an electron has to bring for the parts at rest, with no barrier or resonance calculated, and a negative one means that the step gives out energy. Single points in PySCF, in a triple-zeta basis with diffuse functions (quadruple zeta for CCSD(T)), on ωB97X-D3(BJ) structures, with a shared spin–orbit shift and, unless the value is vertical, zero-point energy. A member may never have been made. Each ion has the lowest form that any start reached. Other isomers weren't searched for, and may lie lower. Thresholds of attachment aren't checked against measurements."], "members": [{"member": "e⁻ + Nb(O)H3 → NbH3⁻ + O (X = H)", "note": "ωB97M-V is 0.35 eV from CCSD(T) for this value, so the main value is unsure. CCSD(T) is unsure, since its triples move it by 0.66 eV for this value.", "ωB97M-V": 6.44, "PBE0-D3(BJ)": 6.32, "r²SCAN-D4": 6.59, "B2GP-PLYP-D3(BJ)": 6.92, "CCSD(T)": 6.8}, {"member": "e⁻ + Nb(O)Me3 → NbMe3⁻ + O (X = Me)", "note": "CCSD(T) is unsure, since its triples move it by 0.62 eV for this value.", "ωB97M-V": 7.25, "PBE0-D3(BJ)": 7.13, "r²SCAN-D4": 7.42, "B2GP-PLYP-D3(BJ)": 7.63, "CCSD(T)": 7.48}, {"member": "e⁻ + Nb(O)Et3 → NbEt3⁻ (rearranged) + O (X = Et)", "note": "NbEt3⁻ has 2 stretched or broken Nb–H bonds (3.36 Å). So this value isn't comparable with an intact ion's.", "ωB97M-V": 7.26, "PBE0-D3(BJ)": 7.12, "r²SCAN-D4": 7.39, "B2GP-PLYP-D3(BJ)": 7.66}, {"member": "e⁻ + NbOF3 → NbF3⁻ + O (X = F)", "note": "The methods disagree on the spin of NbF3⁻: the quartet is lower in PBE0-D3(BJ) and r²SCAN-D4, by up to 0.12 eV. The relaxed NbF3⁻ is taken as the doublet in every method.", "ωB97M-V": 6.53, "PBE0-D3(BJ)": 6.64, "r²SCAN-D4": 7.01, "B2GP-PLYP-D3(BJ)": 6.87, "CCSD(T)": 6.75}, {"member": "e⁻ + NbOCl3 → NbCl3⁻ + O (X = Cl)", "note": "ωB97M-V is 0.41 eV from CCSD(T) for this value, so the main value is unsure. CCSD(T) is unsure, since its triples move it by 0.86 eV for this value.", "ωB97M-V": 5.13, "PBE0-D3(BJ)": 5.18, "r²SCAN-D4": 5.65, "B2GP-PLYP-D3(BJ)": 5.71, "CCSD(T)": 5.54}, {"member": "e⁻ + NbOBr3 → NbBr3⁻ + O (X = Br)", "note": "ωB97M-V is 0.45 eV from CCSD(T) for this value, so the main value is unsure. CCSD(T) is unsure, since its triples move it by 0.90 eV for this value.", "ωB97M-V": 4.88, "PBE0-D3(BJ)": 4.98, "r²SCAN-D4": 5.46, "B2GP-PLYP-D3(BJ)": 5.58, "CCSD(T)": 5.33}, {"member": "e⁻ + NbO(NH2)3 → Nb(NH2)3⁻ + O (X = NH2, amido)", "note": "CCSD(T) is unsure, since its triples move it by 0.65 eV for this value. NbO(NH2)3 keeps 1 imaginary mode, of up to 79i cm⁻¹, which pushing the atoms that way didn't remove. Its own record has more doubts.", "ωB97M-V": 7.68, "PBE0-D3(BJ)": 7.55, "r²SCAN-D4": 7.91, "B2GP-PLYP-D3(BJ)": 8.0, "CCSD(T)": 7.85}, {"member": "e⁻ + NbO(OH)3 → Nb(OH)3⁻ + O (X = OH, hydroxo)", "note": "In the reference determinant of CCSD(T), Nb(OH)3⁻ is a mixture of spins (⟨S²⟩ is 0.91, against 0.75 for a pure doublet), which makes CCSD(T) and B2GP-PLYP-D3(BJ) less sure.", "ωB97M-V": 7.37, "PBE0-D3(BJ)": 7.37, "r²SCAN-D4": 7.69, "B2GP-PLYP-D3(BJ)": 7.76, "CCSD(T)": 7.49}, {"member": "e⁻ + NbO(OMe)3 → Nb(OMe)3⁻ + O (X = OMe, methoxo)", "note": "In the reference determinant of B2GP-PLYP-D3(BJ), Nb(OMe)3⁻ is a mixture of spins (⟨S²⟩ is 1.38, against 0.75 for a pure doublet), which makes B2GP-PLYP-D3(BJ) less sure.", "ωB97M-V": 7.49, "PBE0-D3(BJ)": 7.51, "r²SCAN-D4": 7.81, "B2GP-PLYP-D3(BJ)": 7.99}], "agreement": {"margin": 0.05, "all methods": {"on_each_member's_sign": {"agree": 9, "disagree": 0}, "on_each_pair's_order": {"agree": 32, "disagree": 0, "too_close_to_tell": 4}}, "PBE0-D3(BJ) against ωB97M-V": {"on_each_member's_sign": {"agree": 9, "disagree": 0}, "on_each_pair's_order": {"agree": 34, "disagree": 0, "too_close_to_tell": 2}, "mean_difference": -0.0256, "mean_absolute_difference_as_percent_of_the_mean_size": 1.3, "mean_absolute_difference_in_changes_between_members_as_percent_of_their_mean_size": 10.4}, "r²SCAN-D4 against ωB97M-V": {"on_each_member's_sign": {"agree": 9, "disagree": 0}, "on_each_pair's_order": {"agree": 35, "disagree": 0, "too_close_to_tell": 1}, "mean_difference": 0.322, "mean_absolute_difference_as_percent_of_the_mean_size": 4.8, "mean_absolute_difference_in_changes_between_members_as_percent_of_their_mean_size": 17.3}, "B2GP-PLYP-D3(BJ) against ωB97M-V": {"on_each_member's_sign": {"agree": 9, "disagree": 0}, "on_each_pair's_order": {"agree": 33, "disagree": 0, "too_close_to_tell": 3}, "mean_difference": 0.454, "mean_absolute_difference_as_percent_of_the_mean_size": 6.8, "mean_absolute_difference_in_changes_between_members_as_percent_of_their_mean_size": 12.3}, "CCSD(T) against ωB97M-V": {"on_each_member's_sign": {"agree": 7, "disagree": 0}, "on_each_pair's_order": {"agree": 19, "disagree": 0, "too_close_to_tell": 2}, "mean_difference": 0.28, "mean_absolute_difference_as_percent_of_the_mean_size": 4.3, "mean_absolute_difference_in_changes_between_members_as_percent_of_their_mean_size": 11.8}}}]}